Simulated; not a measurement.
{"formula": "NbFe2Ni9", "space_group": "P4/mmm", "property": "plasma frequency and Fermi velocity", "method": {"name": "r²SCAN", "program": "The DFT code and BoltzTraP2 26.3.1", "known_error": "In our tests on 28 metals, its plasma frequencies missed the measured ones by 13% in the median and were mostly too high, most of all in the magnets Fe and FeSn, at 1.7 and 2.6 times the measured."}, "notes": ["BoltzTraP2 interpolated the bands from 9139 irreducible k-points. The sums over the Fermi surface are at 300 K, without spin–orbit coupling. The plasma frequency is Drude's, unscreened. All electrons are taken to have one mean free path λ, which isn't calculated. Correlations that make electrons heavier are left out.", "These are the figures of the magnetic order that is given, and can change much with that order.", "The remaining notes are on the crystal's structure and ground state.", "r²SCAN puts the magnetic metals Cr, Fe and Co too low in energy beside many of their compounds, so one that has been made can seem unstable, most of all where that element is among its competing phases.", "r²SCAN can give a metal moments that are too large, or that the real one lacks, and can choose the wrong order."], "caution": "The crystal's structure or ground state is in some doubt; see the notes after the results.", "values": {"plasma_frequency_eV": 2.6, "rms_fermi_velocity_1e5_m_per_s": 2.44, "resistivity_times_mean_free_path_1e-16_ohm_m2": 23.3, "lowest_plasma_frequency_eV": 1.37, "highest_plasma_frequency_eV": 3.03, "resistivity_times_mean_free_path_along_best_axis_1e-16_ohm_m2": 16.3, "resistivity_times_mean_free_path_along_worst_axis_1e-16_ohm_m2": 168}, "structure": {"cell": {"a": 3.565, "c": 10.636}, "sites": [["Nb", "1a", 0, 0, 0], ["Fe", "2g", 0, 0, 0.3397], ["Ni", "1c", 0.5, 0.5, 0], ["Ni", "2e", 0, 0.5, 0.5], ["Ni", "2h", 0.5, 0.5, 0.3365], ["Ni", "4i", 0, 0.5, 0.1733]], "relaxed_in": "r²SCAN", "starting_structure": "a calculated one from the Alexandria database"}, "ground_state": {"method": "r²SCAN", "program": "dft", "energy_above_hull_meV_per_atom": 29, "magnetic_order": "antiferromagnetic", "kind_of_order_is_decided_in_this_method": false}, "notes_on_the_results": {"notes": ["The plasma frequency is 3.03 eV in the ab plane and 1.37 along c, with a root mean square of 2.60. On their own k-mesh, these sums have 0.49 states per eV and atom at the Fermi level.", "The resistivity times λ is 16.3 × 10⁻¹⁶ Ω m² in the ab plane and 168 along c, with a harmonic mean of 23.3.", "The remaining notes are on the crystal's structure and ground state.", "The magnetic order is undecided, since the lowest states are too close to rank with confidence."]}, "run_times": {"this_property": ["r²SCAN single point with band energies, 89 runs (24 atoms, 392 k-points, spin-polarised): from 49 s (bands at 45 k-points) to 3.5 min (bands at 199 k-points) on 16 vCPUs, summing to 2.7 h.", "BoltzTraP2, band interpolation and Boltzmann transport, 5 runs (24 atoms): from 6 s (36 bands, 45 irreducible k-points) to 23 s (36 bands, 1,273 irreducible k-points) on 4 vCPUs (Intel Xeon), summing to 55 s.", "BoltzTraP2, band interpolation and Boltzmann transport, 2 runs (24 atoms, 36 bands): 2.0 min (3,510 irreducible k-points) and 8.7 min (9,139 irreducible k-points) on 32 vCPUs (AMD EPYC).", "Together these used 49 vCPU-hours."]}}